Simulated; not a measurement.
{"fragment": "SiH4", "formula": "SiH4", "covered_by": "F*, 12 in the cell, or 10.7 a nm²", "face": "Mo(110)", "about": "Part of a network of reactions for the thermal atomic layer deposition of Mo on itself. The slab was cut from the crystal at rev-vdW-DF2's lattice (a = 3.149 Å), and is 6.7 Å thick, with its lowest 50% of atoms held. In rev-vdW-DF2's tests of this slab with Cl, CO and an adatom, a finer k-mesh than the energies' moved an energy of adsorption by up to 0.03 eV (1.5%), a wider cell (where the site was the same) by 0.02 eV (0.8%), and more held layers by 0.02 eV (0.9%), where the percentages are of those energies' mean size. ", "method": "Plane-wave PAW DFT in our DFT code. rev-vdW-DF2 made the structures and vibrations, from starts that learned potentials proposed, and r²SCAN+rVV10, optB88-vdW and RPBE are single points on those structures. optB88-vdW is close kin to rev-vdW-DF2, so their agreement shows little. RPBE has no dispersion, so it binds large fragments too weakly, to the slab and to each other. A star marks what is adsorbed. Energies are electronic, with no zero-point energy unless they say so. PET-MAD ran with D3 dispersion. The slab is Mo64, with its lowest 32 atoms held, in a cell of 1.12 nm² by 25 Å, with a dipole correction. Its k-mesh is 2×2 shifted for structures and 3×3 for energies, which are extrapolated from a Gaussian smearing of 0.2 eV. Each energy had a search for lower electronic states. rev-vdW-DF2's also tested for a magnet, and the other methods have spin only where it found one. In a bond or a structure the slab's atoms are marked (s) and the layer's (l), and z is from the slab's highest atom under the layer alone. Atoms count as bonded within 1.22 times the sum of their covalent radii plus 0.1 Å, and hollows of different stacking aren't told apart. Wavenumbers are with the slab held still, so by the reduced mass the stretch of a bond to one of its atoms is too low, by up to about half where that atom is much the lighter. The layer is held still too, so the stretch of a heavy atom's bond to one of its light atoms can be several times too low. The layer's copies are spectators, and whatever the equation names is added to them. Every structure has that same count, which stay whole on the slab but are arranged anew, and its energy is taken against the layer alone, as its own search arranged it, which needn't be the lowest way. What is added can squeeze the spectators into the rest of a small cell, which can cost more than on a wide face at this coverage. Only a metal atom that is added, bare or in a complex, may bond to spectators, and not if one of its ligands is their like. Any other bond to one counts as another species, and so as another step. Whether such a layer would form, or last at a process's temperature, isn't tested here.", "the_layer_alone_in_rev-vdW-DF2": {"copies_by_their_bonds": {"F to 3 Mo": 8, "F to 2 Mo": 4}}, "known_errors": ["Against 9 binding energies of H, O and small molecules on Ru, Rh and Ir, derived from measurements, the mean absolute error was 0.33 eV (29% of the mean size) in rev-vdW-DF2, 0.49 (43%) in r²SCAN+rVV10, 0.33 (29%) in optB88-vdW and 0.29 (25%) in RPBE. In rev-vdW-DF2, all of them were too strong. RPBE's error is mostly that of NH₃ and two alkanes, which it binds too weakly or not at all. In rev-vdW-DF2, 7 differences between them of over 0.2 eV (0.61 on average) were 25% off, and 100% had the right sign. So rev-vdW-DF2 missed our pass mark (0.2 eV and 25%, with differences under 50% off and 85% right in sign). Trends between faces are barely tested. No measured case had a halogen, a precursor or a large ligand, or was on Mo or a compound.", "That check is of clean faces. Among spectators only two values were checked, water's binding among O on Ru and CO's barrier to burning among O on Rh (with 0.44 of a layer, against the measured 0.5), and the mean absolute error was 0.18 eV (20% of the mean size) in rev-vdW-DF2, 0.33 (37%) in r²SCAN+rVV10, 0.18 (21%) in optB88-vdW and 0.27 (30%) in RPBE. These are too few for a pass.", "A lower arrangement may exist. A fragment that is no step's reactant has seldom had such a start.", "It found one for 1 of the 2 that had none.", "In 14 random cases with no spin in the narrower cells, VASP's r²SCAN+rVV10 gave the saddles' heights over their two ends within 0.008 eV of this program's on average (1.0% of their mean size), and 0.04 eV at worst."], "search": "The learned potential PET-MAD relaxed 56 starts, and then 48 changes to the lowest. The starts brought the free molecule down onto the layer or into a hole in it, or took its poses from the clean face, so a lower form may lie behind a barrier. Some were set aside, as it broke up (37 starts). Another learned potential relaxed the lowest again. DFT relaxed 6 of the proposed structures.", "reaction": "SiH4(g) → SiH4*", "its_energy_eV": {"covered": {"rev-vdW-DF2": -1.31, "r²SCAN+rVV10": -1.61, "signs": "agree"}, "clean": {"rev-vdW-DF2": -2.45, "r²SCAN+rVV10": -2.78, "optB88-vdW": -2.26, "RPBE": -1.83}}, "rise_from_the_clean_face_eV": {"rev-vdW-DF2": 1.14, "r²SCAN+rVV10": 1.18, "signs": "agree"}, "in_rev-vdW-DF2": {"bonded": "Si to 2 Mo; H to 1 Mo (×2)", "bonded_on_the_clean_face": "Si to 3 Mo; H to 1 Mo (×3)", "bonds_to_the_slab_Å": {"Si1–Mo(s)": [2.56, 2.64], "H3–Mo(s)": [1.82], "H4–Mo(s)": [1.85]}, "own_bonds_Å": {"Si1–H2": 1.49, "Si1–H3": 1.77, "Si1–H4": 1.73, "Si1–H5": 1.49}, "bader_charge_e": -0.34, "bader_charges_e": {"Si1": 1.85, "H2": -0.62, "H3": -0.46, "H4": -0.5, "H5": -0.62}, "work_function_eV": {"the_layer_alone": 5.59, "with_it": 5.6}, "wavenumbers_cm-1": "123 162 297 327 443 541 630 707 840 927 1045 1443 1528 2142 2151", "to_the_nearest_spectators_Å": ["H3–F(l) 2.59", "H4–F(l) 3.07", "Si1–F(l) 3.18"], "structure_Å": "Si1 0.00 0.00 2.12; H2 -0.13 -1.22 2.97; H3 -1.70 0.26 1.68; H4 1.67 -0.20 1.72; H5 0.10 1.18 3.02; Mo(s) 1.44 0.02 -0.10; Mo(s) -1.28 0.09 -0.09; F(l) -3.72 1.86 1.39; F(l) 3.58 -2.61 1.58; F(l) 1.67 2.64 1.54"}, "doubts": ["Some of these results are doubtful; see the notes after them."], "notes_on_the_results": {"doubts": ["In rev-vdW-DF2 4 of 6 starts of SiH4* didn't stay as they were. The lowest of those became SiH3* + H*, 0.46 eV below the given state, which may be short-lived.", "On PET-MAD 37 of 56 starts of SiH4* broke up, so it may split where it reaches the slab, as most of those starts put it in a ready hole in the layer. Its state is only the lowest that stayed whole.", "In rev-vdW-DF2 1 of 2 starts of SiH4* on the clean face didn't stay as they were. The lowest of those became SiH3* + H*, 0.32 eV below the given state, which may be short-lived.", "On PET-MAD 29 of 32 starts of SiH4* on the clean face broke up, so it may split as it lands. Its state is only the lowest that stayed whole."]}, "run_times": ["a search for a fragment's layers with the learned potential PET-MAD (90 atoms): 5,253 s on 16 vCPUs (AMD EPYC).", "anneals by molecular dynamics, and relaxations with a learned potential, and not DFT (76 atoms): 202 s on one shared H100.", "relaxations with a learned potential, and not DFT, 2 runs (76 to 81 atoms): 2 to 3 s each on one shared H100.", "rev-vdW-DF2 relaxation of a slab in our DFT code, 11 runs (76 to 81 atoms): 44 to 556 s each on 16 vCPUs (AMD EPYC, Intel Xeon).", "rev-vdW-DF2 single point on a slab in our DFT code, with a search for lower electronic states, 6 runs (76 to 81 atoms): 23 to 664 s each on 16 vCPUs (AMD EPYC, Intel Xeon).", "a search for a fragment's poses with the learned potential PET-MAD (69 atoms): 153 s on 16 vCPUs (AMD EPYC).", "a search for a fragment's poses among spectators with the learned potential PET-MAD, 2 runs (81 atoms): 493 to 882 s each on 16 vCPUs (AMD EPYC, Intel Xeon).", "r²SCAN+rVV10 single point on a slab in our DFT code, with a search for lower electronic states, 4 runs (76 to 81 atoms): 131 to 490 s each on 16 vCPUs (AMD EPYC, Intel Xeon).", "optB88-vdW single point on a slab in our DFT code, with a search for lower electronic states, 4 runs (76 to 81 atoms): 45 to 111 s each on 16 vCPUs (AMD EPYC).", "RPBE single point on a slab in our DFT code, with a search for lower electronic states, 4 runs (76 to 81 atoms): 31 to 64 s each on 16 vCPUs (AMD EPYC, Intel Xeon).", "rev-vdW-DF2 force constants of an adsorbate by finite differences in our DFT code (81 atoms): 444 s on 16 vCPUs (AMD EPYC).", "rev-vdW-DF2 relaxation with a molecule's height held in our DFT code, with the learned potential PET-MAD choosing the steps, 2 runs (81 atoms): 110 to 112 s each on 16 vCPUs (AMD EPYC)."]}